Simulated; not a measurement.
{"formula": "KAuPSe2S", "space_group": "C2/m", "property": "refractive index and optical absorption", "method": {"name": "r²SCAN+rVV10 by independent particles, moved to HSE06's gap, without excitons, local fields, phonons or spin–orbit coupling", "program": "dft", "known_error": "In our tests on 54 crystals with direct gaps over 1.2 eV, it missed the refractive index measured below the gap by 3% on average, while Abbe numbers were about a quarter too high, and absorption near the edge was often only half the measured."}, "notes": ["Local fields, which are strong in a molecule or a molecular ion, would lower the index most along its bonds, and can halve the birefringence. If p, d or f levels of Au form a band edge, spin–orbit coupling mixes them, which can brighten a weak or forbidden transition, though not one that parity forbids, and can shrink the spread between polarisations.", "The onsets share the error of HSE06's gap. In our tests on 150 semiconductors to which it gave 1 to 4 eV, HSE06 missed the measured gap by 0.3 eV on average, and was up to about 1 eV too narrow in ionic ones.", "Coordinates of k are in the reciprocal axes of the conventional cell.", "The remaining notes are on the crystal's structure and ground state.", "The gap in r²SCAN+rVV10 is typically 20 to 30% too narrow, by our tests."], "caution": "Some of these results are doubtful; see the notes after them.", "structure": {"cell": {"a": 11.931, "b": 7.139, "c": 8.058, "beta": 115.17}, "sites": [["K", "4i", 0.2005, 0, 0.7569], ["Au", "4g", 0, 0.2327, 0], ["P", "4i", 0.4768, 0, 0.3489], ["Se", "8j", 0.0779, 0.244, 0.3297], ["S", "4i", 0.2949, 0, 0.2021]], "relaxed_in": "r²SCAN+rVV10", "starting_structure": "a calculated one from the Open Quantum Materials Database"}, "values": {"refractive_index_at_long_wavelengths": 2.45, "electronic_permittivity": 6.0, "refractive_index_at_589_nm": 2.72, "refractive_index_at_589_nm_by_polarisation": {"at 10° from a": 2.51, "nearly perpendicular to the ab plane": 2.66, "along b": 2.98}, "birefringence_at_long_wavelengths": 0.15, "birefringence_at_589_nm": 0.465, "abbe_number": null, "onset_of_direct_absorption_at_1_per_μm_eV": 2.08, "onset_above_band_gap_eV": 0.22, "onset_of_direct_absorption_at_10_per_μm_eV": 3.12, "direct_absorption_at_589_nm_per_μm": 1.5, "efficiency_of_an_ideal_solar_cell_0.5_μm_thick_by_direct_absorption_percent": 17.3}, "ground_state": {"method": "r²SCAN+rVV10", "program": "dft", "energy_above_hull_meV_per_atom": 3, "magnetic_order": "none"}, "notes_on_the_results": {"notes": ["Every transition is moved up by 0.55 eV, which makes the least direct gap 2.00 eV, as in HSE06. The band gap in HSE06 is 1.86 eV, and without phonons nothing is absorbed between the two.", "The transition across r²SCAN+rVV10's least direct gap, at a point near k = (0.38, 0, −0.44), is weak: its Kane energy 2|p|²/m is 0.17 eV, as a mean over polarisations. The first transition at that point whose mean Kane energy is 1 eV or more lies 0.89 eV higher.", "Some polarisation reaches 1 per μm at 2.04 eV, and at 3.06 eV all of them do, a spread of 1.02 eV. The first polarisation lies along b and the last at 53° from a, 90° apart.", "Up to 9 eV, the mean ε₂, smoothed by 0.1 eV, has peaks of 7.9 at 5.5 eV and 8.0 at 6.3 eV.", "Light of 589 nm lies above the direct gap, so the index there is the real part of a complex one, which we haven't tested and which can change fast with the wavelength. The mean index rises by 0.1361 from 656 to 486 nm, for an Abbe number of 12.6, which doesn't count, since the crystal absorbs at or near those wavelengths.", "Sunlight (AM1.5G) offers 18.0 mA/cm² above the band gap of 1.86 eV, of which a film 500 nm thick on a mirror, with no reflection at its front, absorbs 12.1 by direct transitions. With only the radiative loss of a perfect absorber with that gap, a film's efficiency would be 17.3%."]}, "run_times": {"this_property": ["HSE06 single point with band energies (12 atoms, 48 k-points, bands at 6 k-points): 25 s on 16 vCPUs (AMD EPYC).", "r²SCAN+rVV10 single point with independent-particle optics (12 atoms, 60 k-points, 128 bands, k·p interpolation between the k-points): 74 s on 4 vCPUs (Intel Xeon).", "r²SCAN+rVV10 single point with independent-particle optics (12 atoms, 60 k-points, 1 k-point for the optics, 19 empty bands): 48 s on 4 vCPUs (Intel Xeon).", "Together these used 15 vCPU-minutes."]}}